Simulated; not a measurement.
{"formula": "NiTa2O6", "space_group": "P4_2/mnm", "property": "the band gap in LAK, TASK, mTASK or HLE17, semilocal stand-ins for a hybrid", "method": {"name": "a meta-GGA made for gaps, starting from the crystal as relaxed in r²SCAN+U (U = 2.4 eV on Ni)", "program": "VASP 6.6.1", "settings": {"functional": "TASK"}, "run_in": "TASK", "in_general": "Each meta-GGA is self-consistent on the ground state's structure and magnetic order, without spin–orbit coupling. Against measured gaps, our mean signed errors for s–p semiconductors and for insulators over 4.5 eV were: TASK +0.1 and −0.5 eV, mTASK +0.4 and +0.5, LAK −0.2 and −2.4, HLE17 −0.3 and −1.7, and r²SCAN −0.6 and −2.5. All were low for oxides with empty d shells, and TASK averaged −0.7 in oxides and fluorides. VASP gives the levels, and our own scripts find the band edges. Any check in GPAW calls Libxc through a wrapper of our own for LAK and HLE17, and makes some of its PAW files afresh."}, "structure": {"cell": {"a": 4.73, "c": 9.114}, "sites": [["Ni", "2a", 0, 0, 0], ["Ta", "4e", 0, 0, 0.3314], ["O", "4f", 0.31, 0.31, 0], ["O", "8j", 0.2971, 0.2971, 0.3255]], "relaxed_in": "r²SCAN+U (U = 2.4 eV on Ni)", "starting_structure": "a measured one from the Crystallography Open Database"}, "values": {"band_gap_in_TASK_in_eV": 2.63, "excess_of_the_least_direct_gap_over_the_band_gap_in_TASK_in_eV": 0}, "notes_on_the_results": {"notes": ["Band gap in TASK, by VASP, on the structure and in the magnetic order that r²SCAN+U gave: 2.63 eV, direct. That is in the zone of the magnetic cell, which is twice as large as the crystal's primitive cell and folds its bands.", "Band gap in r²SCAN+U itself, by our DFT code in the ground state: 3.37 eV, indirect.", "Moments within atomic spheres in TASK: Ni 1.71 μB (r²SCAN+U has 1.71)."]}, "run_times": {"this_calculation": ["VASP, TASK ground state and band-edge search, including its r²SCAN start (36 atoms, 24 k-points, spin-polarised): 85 min on 16 vCPUs (AMD EPYC)."]}}